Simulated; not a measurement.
{"formula": "Cu2CdSiSeS3", "space_group": "Cm", "property": "point defect", "of": {"defect": "F on Se's site"}, "method": {"name": "r²SCAN supercell at one k-point, searched from several starting structures in PBEsol, corrected for its size, and set against HSE06's band edges", "program": "VASP 6.6.1, with our DFT code for the band edges and the permittivity, and pydefect 0.10.1 for the correction"}, "notes": ["Charges from +1 to −3 were calculated, in a supercell of 48 atoms whose images lie 10.1 Å apart. There, at one mean-value k-point, away from Γ, VASP relaxed 22 defect structures with PBEsol, and then, with r²SCAN, the best at each charge that the defect held. A relaxation stops, often at its first step in the second functional, once it is predicted to gain under 4 meV more in the first or 8 meV in the second, and that gain is counted. One that runs out of steps may have up to 50 meV left. The size correction (after Kumagai and Oba) uses a static permittivity of 9.2 to 10.3 by axis.", "F₂ is taken as no richer than at 1000 K and 1 bar, and all else is at 0 K.", "Only the nearest neighbours are listed, so longer bonds may be left out.", "The remaining notes are on the crystal's structure and ground state.", "r²SCAN puts Cu's and Ag's filled d levels too high, so such a compound's gap is typically 0.6 to 1.1 eV too narrow, and can close."], "caution": "Some of these results are doubtful; see the notes after them.", "values": {"host_band_gap_eV": 2.09, "stable_charges": [1, -1], "transition_levels": [{"charges": "+1/-1", "above_valence_band_eV": 1.88, "below_conduction_band_eV": 0.21}], "formation_energy_with_fermi_level_at_valence_band_top_eV": {"+1": 0.26, "-1": 4.01, "-2": 6.43}, "formation_energy_with_fermi_level_in_mid_gap_eV": 1.3, "growth_for_these_energies": {"favours_the_defect": "most", "chemical_potentials_from_elements_at_0_K_eV": {"F": -4.16, "Se": -0.74}, "in_equilibrium_with": ["the phases into which the crystal would decompose, in its place", "solid CdSe from the Materials Project", "solid Cu₄Si from our own calculations", "solid SiS₂ from the Materials Project", "solid Cu₅Si₂S₇ (structure by analogy)", "solid SiF₄ from the Materials Project", "solid Cu₂CdSiS₄ from the Materials Project"]}}, "structure": {"cell": {"a": 7.823, "b": 7.805, "c": 6.473, "beta": 126.49}, "sites": [["Cu", "4b", 0, 0.2357, 0], ["Cd", "2a", 0.4908, 0, 0.4784], ["Si", "2a", 0.9813, 0, 0.4806], ["Se", "2a", 0.3443, 0, 0.7537], ["S", "2a", 0.8945, 0, 0.7394], ["S", "4b", 0.3595, 0.2823, 0.2265]], "relaxed_in": "r²SCAN", "starting_structure": "a calculated one from the Open Quantum Materials Database"}, "ground_state": {"method": "r²SCAN", "program": "our DFT code", "energy_above_hull_meV_per_atom": 14, "magnetic_order": "none"}, "notes_on_the_results": {"notes": ["Aligned by the mean electrostatic potential, HSE06's valence-band top lies 0.71 eV below r²SCAN's, and its conduction-band bottom 0.12 eV above r²SCAN's, whose gap is 1.25 eV with the supercell's settings. Unless it is said below, a deep level stays put while those edges move, so its depth changes by that edge's shift.", "The level (+1/−1) takes more than one electron at once (negative U), and there the charge 0 lies 0.18 eV higher by a hydrogen-like estimate.", "At a charge of +1, it has 1 Si at 1.62 Å, where Se had 1 Si at 2.28 Å, 2 Cu at 2.44 Å and 1 Cd at 2.63 Å (of which 2 Cu are now 3.35 to 3.43 Å away and 1 Cd is now 3.23 Å away), and lies 0.8 Å off the site. At a charge of −1, it has 1 Si at 1.71 Å and 1 Cu at 2.41 Å, where Se had 1 Si at 2.28 Å, 2 Cu at 2.44 Å and 1 Cd at 2.63 Å (of which 1 Cu is now 4.26 Å away and 1 Cd is now 2.94 Å away), and lies 1.7 Å off the site, and one Cd atom has moved 1.3 Å towards the defect's site.", "These energies put the crystal 14 meV per atom above its competing phases of other formulas, which is within the functional's error, so it is taken as level with them, which narrows the chemical potentials' range or fixes them.", "With the Fermi level at the valence-band top, the formation energy is 9.26 eV at a charge of −3. By these runs that charge is never stable, and in a larger cell the defect may not keep it."], "on_the_method": {"known_error": "Twenty donors' levels were 0.15 eV from measured ones on average, but the seven deeper than 0.1 eV were 0.4 off and the worst 1.4; formation energies were 0.5 eV off for Schottky and Frenkel pairs, nearly all in halides, and a like calculation of neutral oxygen vacancies was 0.8 eV off."}}, "run_times": {"this_property": ["Our DFT code, r²SCAN single point (8 atoms, 60 k-points): 7 s on 4 vCPUs (AMD EPYC 9R45).", "Our DFT code, HSE06 single point with band energies (8 atoms, 100 k-points, bands at 3 k-points): 95 s on 16 vCPUs (AMD EPYC).", "Our DFT code, r²SCAN single point with band energies (8 atoms, 128 k-points, bands at 4 k-points): 14 s on 4 vCPUs (AMD EPYC).", "Our DFT code, r²SCAN DFPT Γ-point phonons, permittivity and Born charges with their ground state (8 atoms, 128 k-points, further k-points of its own for the field's response): 3.9 min on 16 vCPUs (Intel Xeon).", "pydefect, finite-size charge corrections, 26 runs: 1 to 3 s each on 4 vCPUs, summing to 54 s.", "Its runs, timed or not, include those on the perfect crystal, and any on an element, but not those behind its hull of competing phases."]}}